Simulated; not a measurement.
{"material": "amorphous Zr₇₇Ti₁₆B₇", "nominal_atomic_percent": {"B": 7.0, "Ti": 16.0, "Zr": 77.0}, "how_its_cells_were_made": "The learned potential PET-MAD-S 1.6 cooled 6 melts of about 100 atoms (starting temperature 3700 to 4200 K) at 110 to 1000 K/ps, with its pressure corrected to DFT's, to 45% of their starting temperature, and then to 300 K in a few ps. VASP, in r²SCAN at one k-point, without spin, then relaxed each glass's atoms and volume at 0 K. So fast a quench leaves more disorder than a real glass has, and the composition may really crystallise or unmix.", "cells": 6, "density": {"method": "The volume that VASP's r²SCAN gave after the learned potential's quench.", "known_error": "Against 31 measured amorphous metals it was 3% high on average, and its root-mean-square error in a change was 9%.", "g_per_cm3": 6.17}, "resistivity": {"method": "Calculated by the Kubo–Greenwood formula, in r²SCAN without spin, by our plane-wave PAW DFT code, at 500 eV on a shifted 3×3×3 mesh. The formula's delta function is broadened to a half-width of 0.1 eV at 1/e of its height. The cells' conductivities are averaged over the axes and then over the cells. The structure is VASP's relaxed one, with no thermal motion, so the temperature enters only by the Fermi function. Spin–orbit coupling, localisation beyond the cell, and a real sample's impurities, voids and surfaces are left out.", "known_error": "It narrowly missed our bar on 93 measured amorphous metals with under 40% of Mn, Fe and Co. It was about 10% low on average, and the root-mean-square error of the logarithm was 26% (32% among films), against 53% for one constant. By a split made afterwards, the 71 that are based on transition metals give 21% against 28%, with 83% of clearly different pairs in the right order, where our bar is 85%. All ten that measure over 300 µΩ cm came out at 0.4 to 0.7 of that. Only one of the 93 held nitrogen, and none was a boride or phosphide of an early transition metal.", "numerical_tests": "In tests on other cells, a 4×4×4 mesh moved seven resistivities by −2 to +7%. In PBEsol, 200 atoms moved three glasses' by about 1%, and raised a better conductor's by 19%. Our own sum on VASP's matrix elements agreed within 3% in three cells, in r²SCAN and PBEsol.", "cautions": ["Some of these results are doubtful; see the notes after them."], "at_300_k_microohm_cm": 157.0, "its_standard_error_over_the_cells": 3.0, "by_cell_microohm_cm": {"1": 157.0, "2": 161.0, "3": 166.0, "4": 154.0, "5": 160.0, "6": 147.0}, "at_other_broadenings_microohm_cm": {"0.05 eV": 161.0, "0.2 eV": 153.0, "0.4 eV": 148.0}, "notes_on_the_results": {"cautions": ["In cells 2, 5 and 6, Bragg reflections are stronger than in most of our glasses, and such partial order can lower the resistivity.", "In cells 2 and 5, the program found no broadening at which the conductivity is level at 300 K.", "Among the checked alloys that were calculated at 100 to 200 µΩ cm, one constant did as well as this method (22%), so a small difference from another such alloy may not be real."]}}, "thermal_conductivity": {"method": "The electrons' part is from the same Kubo–Greenwood sums, in r²SCAN without spin, by our plane-wave PAW DFT code. The vibrations' part is by the harmonic theory of Allen and Feldman, in r²SCAN without spin, by our plane-wave PAW DFT code. That relaxed the atoms of cells 1 and 2 again, and found the force constants by perturbation theory, at 500 eV and Γ with the levels smeared by 0.2 eV. They were interpolated to 4×4×4 wavevectors, and the theory's delta function was given a standard deviation of 0.46 to 0.49 meV. The structure is frozen at every temperature. Anharmonicity and the long free paths of sound waves are left out.", "known_error": "It failed our check on 17 totals from laboratories, with a root-mean-square error of the logarithm of 44%, against 42% for a guess from one resistivity for all. Without one paper's three Fe–Sn films, whose values are indirect, those are 27 and 39%. By a split made afterwards, the seven non-magnetic ones, all bulk glasses of Zr or Pd, give 9 and 15%, but are too few to judge by. The electrons' part has the resistivity's error. In five non-magnetic glasses the vibrations' part was 0.4 to 0.8 of what the measured total leaves after the Wiedemann–Franz law. Only room temperature was compared.", "cautions": ["Some of these results are doubtful; see the notes after them."], "total_at_300_k_w_per_m_k": 5.27, "electrons_part_at_300_k_w_per_m_k": 4.69, "their_lorenz_number_v2_per_k2": 2.46e-08, "vibrations_part_at_300_k_w_per_m_k": 0.59, "total_by_temperature_w_per_m_k": {"100 K": 2.04, "150 K": 2.87, "200 K": 3.67, "250 K": 4.47, "300 K": 5.27, "400 K": 6.88, "500 K": 8.49, "600 K": 10.1}, "notes_on_the_results": {"cautions": ["In cells 1 and 2, some interpolated modes away from Γ are imaginary, and are left out."]}}, "thermopower": {"method": "The same Kubo–Greenwood sums, in r²SCAN without spin, by our plane-wave PAW DFT code.", "known_error": "It isn't converged in the mesh or the broadening, and halving or doubling that flipped its sign in about a third of 270 alloys. In three papers' nine glasses, eight of them based on Ca or Ga, its sign was right, and its root-mean-square error was 4 µV/K, against 6 for guessing zero. It didn't follow their changes with composition.", "at_300_k_microvolt_per_k": 2.2, "its_standard_error_over_the_cells": 0.7, "at_other_broadenings_microvolt_per_k": {"0.05 eV": 2.3, "0.2 eV": 1.5}}, "density_of_states": {"method": "Our sums over the same levels, in r²SCAN without spin, by our plane-wave PAW DFT code, each broadened by exp(−x²/s²) with s = 0.15 eV, and counting both spins.", "known_error": "It wasn't checked against measurements. A measured Sommerfeld coefficient is larger than the bare one, by the electrons' coupling to vibrations and spins.", "at_the_fermi_level_per_ev_and_atom": 1.1, "bare_sommerfeld_coefficient_mj_per_k2_and_mole_of_atoms": 2.7, "by_depth_below_the_fermi_level_per_ev_and_atom": {"0.5 eV": 1.31, "1 eV": 1.34, "1.5 eV": 1.17, "2 eV": 0.97, "2.5 eV": 0.93, "3 eV": 0.55, "3.5 eV": 0.34, "4 eV": 0.21, "4.5 eV": 0.13, "5 eV": 0.08, "5.5 eV": 0.02, "6 eV": 0.0, "6.5 eV": 0.0, "7 eV": 0.12, "7.5 eV": 0.05, "8 eV": 0.0}}, "thermodynamics": {"method": "Our harmonic sums over the modes of cells 1 and 2, in r²SCAN without spin, by our plane-wave PAW DFT code, at constant volume and with no part for electrons or spins.", "known_error": "They weren't checked against measurements. They leave out anharmonicity, expansion, the glass transition and the configurational entropy.", "heat_capacity_j_per_g_k": {"100 K": 0.214, "150 K": 0.258, "200 K": 0.28, "250 K": 0.291, "300 K": 0.298, "400 K": 0.306, "500 K": 0.31, "600 K": 0.312}, "vibrational_entropy_at_300_k_j_per_k_and_mole_of_atoms": 36.8, "zero_point_energy_mev_per_atom": 29.5}, "notes_on_the_results": {"remarks": ["2 of the 6 melts showed Bragg peaks at first, and ended amorphous only when cooled again, faster."]}, "run_times": ["r²SCAN ground state and Kubo–Greenwood sums in our DFT code, 6 runs (97 to 102 atoms): 336 to 453 s each on 16 vCPUs (AMD EPYC).", "r²SCAN relaxation, perturbation theory and Allen–Feldman sums in our DFT code, 2 runs (97 to 102 atoms): 2,998 to 3,751 s each on 16 vCPUs (AMD EPYC)."]}